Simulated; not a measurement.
{"formula": "CaN2", "space_group": "C2/c", "property": "orbital make-up of the electronic states", "method": {"name": "r²SCAN, with Löwdin's projections of the states", "program": "our DFT code", "known_error": "In our tests on 61 crystals, our DFT code and VASP agreed within 0.05 eV on a centre and 1 point on a share nine times in ten, but another choice of orbitals often changes a share by 10 to 60% of itself, and typically moves a centre by 0.1 eV, or by 0.3 for an early metal's d and 0.7 for a metal's p."}, "notes": ["Our DFT code projects the states on free atoms' orbitals, made orthogonal by Löwdin's method, and our own script averages over energy, so counts and shares are approximate.", "A shell's centre is the mean energy of the middle 80% of its filled states, over all its element's atoms, and its marks are the means around their 10% and 90% points. Its count includes its share of the bonds, so a formally empty shell has one too.", "What a shell has below the lowest energy that is counted, as in the 2s bands of N, O and F, is left out, so its count can be short.", "Energies are from the Fermi level, and states are counted down to −12 eV. A shell may have gaps between its marks, so its centre is a mean and needn't be a level. Weight in a distant band can pull a mark far out, and the centre too.", "Densities of states are of both spins, and are converged to about 5%, except beside narrow peaks and in dips. Those at the Fermi level are averaged over about 0.1 eV, so beside a steep edge they take in its tail.", "The rest of the states lies in shells that aren't named, such as most elements' outer s, or in no orbital, as between the atoms. Most metals' empty p shells aren't projected on, so their neighbours' counts and shares take in part of that weight.", "The empty d shell of Ca is projected on for the shares, and not for the counts.", "The d shell of Ca is wide enough to take in part of the neighbours' states, so its weight at the Fermi level can be too high."], "caution": "The crystal's structure or ground state is in some doubt; see the notes after the results.", "structure": {"cell": {"a": 6.222, "b": 3.945, "c": 6.546, "beta": 105.05}, "sites": [["Ca", "4e", 0, 0.192, 0.25], ["N", "8f", 0.2027, 0.3707, 0.9448]], "relaxed_in": "r²SCAN", "starting_structure": "a calculated one from the Open Quantum Materials Database"}, "values": {"filled_shells": {"N 2p": {"electrons_per_atom": 3.8, "centre_eV": -5.95, "lower_mark_eV": -9.1, "upper_mark_eV": -0.8}}, "states_at_the_fermi_level_per_eV_per_atom": 0.17, "mean_states_per_eV_per_atom_in_ranges_from_the_fermi_level": {"−1.5 to 0 eV": 0.38, "−0.3 to 0 eV": 0.29, "0 to 0.3 eV": 0.13, "0 to 1.5 eV": 0.37}, "shares_at_the_fermi_level_percent": {"N 2p": 82, "Ca 3d": 15, "the rest": 3}, "states_at_the_fermi_level_per_eV_per_atom_of_its_element": {"Ca 3d": 0.076, "N 2p": 0.2}}, "ground_state": {"method": "r²SCAN", "program": "our DFT code", "energy_above_hull_meV_per_atom": 0, "magnetic_order": "antiferromagnetic"}, "notes_on_the_results": {"notes": ["Within 1.5 eV of the Fermi level the density of states, per eV and atom and averaged over about 0.1 eV, is highest (0.67) at +1.40 eV. Within 1.5 eV of the Fermi level it is lowest (0.13) at +0.15 eV.", "The remaining notes are on the crystal's structure and ground state.", "Only some starts reach its moments, and DFT often gives such a metal moments that the real one lacks, so this one's may not be real.", "In its magnetic order, a distortion shifts atoms by up to 0.02 Å, which is averaged out in the structure that is given."]}, "run_times": {"this_property": ["Our DFT code, r²SCAN single point with density of states, 2 runs (12 atoms, 360 k-points, 2,178-point k-mesh for the density of states, spin-polarised): 2.2 min each on 16 vCPUs (AMD EPYC).", "Of these, the runs added for the analysis of the shells (methods run: r²SCAN) used 35 vCPU-minutes.", "Of these, the runs added for the analysis of the Fermi level (methods run: r²SCAN) used 35 vCPU-minutes.", "A calculation may also rest on runs that weren't added for it."]}}